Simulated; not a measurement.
{"formula": "Co5CuGa4", "space_group": "P4/mmm", "property": "magnetic ground state among collinear orders", "method": {"name": "r²SCAN", "program": "dft", "known_error": "On metals of V to Ni other than oxides and halides in our tests, it told rightly whether a magnet has a net moment or is an antiferromagnet in 82 of 96, made strong magnets' net moments 14% too large on average, and gave moments to 13 of 22 that have no magnetic order. Its competing phases and elements may have used any of our builds. Put on one zero, their energies agreed within 0.13 meV per atom in nine of ten, but about one magnetic run in fifty ended in another state."}, "notes": ["The moments are spins alone, and a site's is that within a sphere whose radius is about 0.4 of its atom's shortest bond.", "A label such as Co1 counts that element's sites, in the structure's order.", "r²SCAN puts the magnetic metals Cr, Fe and Co too low in energy beside many of their compounds, so one that has been made can seem unstable, most of all where that element is among its competing phases.", "Plain r²SCAN's moments in the antiferromagnetic metals that we tested were about right where the measured ones are large, but 1 to 2 μB too high where those are about 2 μB or less. Plain r²SCAN also gives moments, small or large, to many metals that have no magnetic order."], "caution": "Some of these results are doubtful; see the notes after them.", "structure": {"cell": {"a": 2.865, "c": 14.292}, "sites": [["Co", "1a", 0, 0, 0], ["Co", "2g", 0, 0, 0.1976], ["Co", "2g", 0, 0, 0.4001], ["Cu", "1d", 0.5, 0.5, 0.5], ["Ga", "2h", 0.5, 0.5, 0.0989], ["Ga", "2h", 0.5, 0.5, 0.2957]], "relaxed_in": "r²SCAN", "starting_structure": "a calculated one from the Alexandria database"}, "values": {"magnetic_order": "antiferromagnetic", "kind_of_order_is_decided_in_this_method": true, "net_moment_μB_per_formula_unit": 0.0, "site_moments_μB": {"Co1": [0.71, -0.71], "Co2": [0.65, -0.65], "Co3": [1.57, -1.57], "Ga2": [0.05, -0.05]}, "list_of_orders": [{"order": "the ground state's order (spins opposed in all of the Co1–Co2 pairs at 2.82 Å, 1/5 of the Co3–Co3 pairs at 2.86 Å and none of the Co2–Co3 pairs at 2.89 Å)", "energy_meV_per_magnetic_atom": -42}, {"order": "spins opposed in half of the Co1–Co2 pairs at 2.82 Å, 1/5 of the Co3–Co3 pairs at 2.86 Å and none of the Co2–Co3 pairs at 2.89 Å", "energy_meV_per_magnetic_atom": -33}, {"order": "spins opposed in all of the Co1–Co2 pairs at 2.82 Å, none of the Co3–Co3 pairs at 2.86 Å and none of the Co2–Co3 pairs at 2.89 Å", "energy_meV_per_magnetic_atom": -11.5}, {"order": "parallel spins", "energy_meV_per_magnetic_atom": 0}]}, "ground_state": {"method": "r²SCAN", "program": "dft", "energy_above_hull_meV_per_atom": 67}, "notes_on_the_results": {"notes": ["By their coarse meshes of k-points, the list's energies can be several meV off.", "Spins are opposed in all of the Co1–Co2 pairs at 2.82 Å and in 1/5 of the Co3–Co3 pairs at 2.86 Å.", "This is the lowest state found from 38 collinear starts. The list's distances and energies, per Co, are from rougher runs with fewer k-points, on one structure close to the final one. With the two compared states relaxed and with the full k-points, this state lies 23 meV per Co below the state that parallel spins led to. Some spins of a parallel start turned over by themselves, so there is no relaxed parallel state to compare with. The list leaves out further states, from +0.4 up."]}}